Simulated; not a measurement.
{"formula": "CaHAsO4·2H2O", "space_group": "Cc", "property": "orbital make-up of the electronic states", "method": {"name": "r²SCAN+rVV10, with Löwdin's projections of the states", "program": "our DFT code", "known_error": "In our tests on 61 crystals, our DFT code and VASP agreed within 0.05 eV on a centre and 1 point on a share nine times in ten, but another choice of orbitals often changes a share by 10 to 60% of itself, and typically moves a centre by 0.1 eV, or by 0.3 for an early metal's d and 0.7 for a metal's p."}, "notes": ["Our DFT code projects the states on free atoms' orbitals, made orthogonal by Löwdin's method, and our own script averages over energy, so counts and shares are approximate.", "A shell's centre is the mean energy of the middle 80% of its filled states, over all its element's atoms, and its marks are the means around their 10% and 90% points. Its count includes its share of the bonds, so a formally empty shell has one too.", "What a shell has below the lowest energy that is counted, as in the 2s bands of N, O and F, is left out, so its count can be short.", "Energies are from the valence-band top, and states are counted down to −12 eV, or −17 for As 4s. A shell may have gaps between its marks, so its centre is a mean and needn't be a level. Weight in a distant band can pull a mark far out, and the centre too.", "The shares of the highest filled and the lowest empty state are means over any states that are degenerate with them. Those within 0.3 eV can differ, since a flatter band nearby can outweigh that state.", "The empty d shell of Ca is projected on for the shares, and not for the counts.", "The d shell of Ca is wide enough to take in part of the neighbours' states, so its weight in the filled states can be too high.", "The remaining notes are on the crystal's structure and ground state.", "The gap in r²SCAN+rVV10 is typically 20 to 30% too narrow, by our tests."], "caution": "Some of these results are doubtful; see the notes after them.", "structure": {"cell": {"a": 6.506, "b": 15.32, "c": 5.922, "beta": 121.09}, "sites": [["Ca", "4a", 0, 0.1714, 0], ["H", "4a", 0.0929, 0.4337, 0.1073], ["H", "4a", 0.2487, 0.0095, 0.3468], ["H", "4a", 0.2353, 0.085, 0.5176], ["H", "4a", 0.2625, 0.4899, 0.7695], ["H", "4a", 0.2982, 0.3344, 0.9051], ["As", "4a", 0.4806, 0.1753, 0.9844], ["O", "4a", 0.0878, 0.2792, 0.3113], ["O", "4a", 0.2363, 0.374, 0.7485], ["O", "4a", 0.2505, 0.0737, 0.3628], ["O", "4a", 0.2514, 0.4466, 0.2585], ["O", "4a", 0.2633, 0.1012, 0.8289], ["O", "4a", 0.374, 0.2494, 0.109]], "relaxed_in": "r²SCAN+rVV10", "starting_structure": "a measured one from the Crystallography Open Database"}, "values": {"filled_shells": {"H 1s": {"electrons_per_atom": 0.4, "centre_eV": -6.17, "lower_mark_eV": -7.3, "upper_mark_eV": -3.5}, "As 4s": {"electrons_per_atom": 0.5, "centre_eV": -7.97, "lower_mark_eV": -8.5, "upper_mark_eV": -5.7}, "As 4p": {"electrons_per_atom": 1.2, "centre_eV": -4.09, "lower_mark_eV": -6.3, "upper_mark_eV": -2.3}, "O 2p": {"electrons_per_atom": 5.0, "centre_eV": -2.31, "lower_mark_eV": -6.4, "upper_mark_eV": -0.3}}, "shares_within_0.3_eV_of_the_valence_band_top_percent": {"O 2p": 97, "Ca 3d": 1, "the rest": 1}, "shares_within_0.3_eV_of_the_conduction_band_bottom_percent": {"As 4s": 18, "O 2p": 17, "H 1s": 14, "the rest": 50}, "shares_of_the_highest_filled_state_percent": {"O 2p": 98, "Ca 3d": 1, "the rest": 1}, "shares_of_the_lowest_empty_state_percent": {"As 4s": 17, "H 1s": 15, "O 2p": 15, "the rest": 53}}, "ground_state": {"method": "r²SCAN+rVV10", "program": "our DFT code", "energy_above_hull_meV_per_atom": 1, "magnetic_order": "none"}, "notes_on_the_results": {"notes": ["The rest of the states lies in shells that aren't named, such as most elements' outer s, or in no orbital, as between the atoms. At the conduction-band bottom it is so large that the named shells are a poor description. Most metals' empty p shells aren't projected on, so their neighbours' counts and shares take in part of that weight.", "The remaining notes are on the crystal's structure and ground state.", "Learned potentials relaxed some other structures of this formula and put them higher, and DFT didn't calculate them, so one may still be lower."]}, "run_times": {"this_property": ["Our DFT code, r²SCAN+rVV10 single point with density of states, 2 runs (26 atoms, 5×5×5 k-mesh, 11×11×11 k-mesh for the density of states): 87 to 99 s each on 16 vCPUs (AMD EPYC).", "Of these, the runs added for the analysis of the shells (methods run: r²SCAN+rVV10) used 26 vCPU-minutes.", "Of these, the runs added for the analysis of the band edges (methods run: r²SCAN+rVV10) used 23 vCPU-minutes.", "A calculation may also rest on runs that weren't added for it."]}}